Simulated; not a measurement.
{"series": "RhCl(CO)* → Rh(CO)* + Cl*, on the clean faces of conductors", "what_changes": "the face", "about": "These values are gathered from the members' own records, and the series may have further members that aren't given here. A pair of members is compared in the methods that have both. The methods disagree on it if two put it in opposite orders, each by more than any stated margin, and it's otherwise too close to tell if one is within that margin. Signs are counted likewise. A percentage is null where the mean size is within the margin. Agreement between methods doesn't show that they're right.", "quantities": [{"quantity": "the reaction's energy, in eV", "methods_and_checks": ["Plane-wave PAW DFT. rev-vdW-DF2 made the structures and vibrations, from starts that learned potentials proposed, and r²SCAN+rVV10, optB88-vdW and RPBE are single points on those structures. optB88-vdW is close kin to rev-vdW-DF2, so their agreement shows little, and RPBE has no dispersion, so it binds large fragments too weakly. A star marks what is adsorbed. Each fragment is alone in its cell on a clean face, where a film that grows is crowded and rough. Energies are electronic, with no zero-point energy unless they say so. Against 9 binding energies of H, O and small molecules on Ru, Rh and Ir, derived from measurements, the mean absolute error was 0.33 eV (29% of the mean size) in rev-vdW-DF2, 0.49 (43%) in r²SCAN+rVV10, 0.33 (29%) in optB88-vdW and 0.29 (25%) in RPBE. In rev-vdW-DF2, all of them were too strong. RPBE's error is mostly that of NH₃ and two alkanes, which it binds too weakly or not at all. In rev-vdW-DF2, 7 differences between them of over 0.2 eV (0.61 on average) were 25% off, and 100% had the right sign. So rev-vdW-DF2 missed our pass mark (0.2 eV and 25%, with differences under 50% off and 85% right in sign). Trends between faces are barely tested. No measured case had a halogen, a precursor or a large ligand, or was on Mo or a compound. In all 26 whole reactions that were checked against tabulated enthalpies (of metal halides, carbonyls and RuO₄), all four methods put the way from the gaseous precursor to the film too far uphill, by a mean 1.6 to 1.9 eV a molecule (47% to 57% of the mean size). Their spread doesn't show this error, and how it's shared among the steps is unknown."], "members": [{"member": "MnP-type RhSi(011)", "rev-vdW-DF2": -0.19, "r²SCAN+rVV10": -0.21, "optB88-vdW": -0.22, "RPBE": -0.39}, {"member": "Rh(100)", "rev-vdW-DF2": -0.02, "r²SCAN+rVV10": -0.12, "optB88-vdW": 0.06, "RPBE": 0.22}, {"member": "Rh(111)", "rev-vdW-DF2": 0.31, "r²SCAN+rVV10": 0.3, "optB88-vdW": 0.35, "RPBE": 0.37}, {"member": "Rh(211)", "rev-vdW-DF2": -0.15, "r²SCAN+rVV10": -0.11, "optB88-vdW": -0.15, "RPBE": -0.28}, {"member": "RhAl(110)", "rev-vdW-DF2": 0.32, "r²SCAN+rVV10": 0.27, "optB88-vdW": 0.29, "RPBE": 0.24}], "agreement": {"margin": 0.05, "all methods but RPBE": {"on_each_member's_sign": {"agree": 4, "disagree": 1}, "on_each_pair's_order": {"agree": 7, "disagree": 0, "too_close_to_tell": 3}}, "all methods": {"on_each_member's_sign": {"agree": 4, "disagree": 1}, "on_each_pair's_order": {"agree": 6, "disagree": 0, "too_close_to_tell": 4}}, "r²SCAN+rVV10 against rev-vdW-DF2": {"on_each_member's_sign": {"agree": 4, "disagree": 0, "too_close_to_tell": 1}, "on_each_pair's_order": {"agree": 7, "disagree": 0, "too_close_to_tell": 3}, "mean_difference": -0.028, "mean_absolute_difference_as_percent_of_the_mean_size": 22.2, "mean_absolute_difference_in_changes_between_members_as_percent_of_their_mean_size": 21.6}, "optB88-vdW against rev-vdW-DF2": {"on_each_member's_sign": {"agree": 4, "disagree": 0, "too_close_to_tell": 1}, "on_each_pair's_order": {"agree": 8, "disagree": 0, "too_close_to_tell": 2}, "mean_difference": 0.012, "mean_absolute_difference_as_percent_of_the_mean_size": 18.2, "mean_absolute_difference_in_changes_between_members_as_percent_of_their_mean_size": 19.6}, "RPBE against rev-vdW-DF2": {"on_each_member's_sign": {"agree": 4, "disagree": 0, "too_close_to_tell": 1}, "on_each_pair's_order": {"agree": 7, "disagree": 0, "too_close_to_tell": 3}, "mean_difference": -0.022, "mean_absolute_difference_as_percent_of_the_mean_size": 71.7, "mean_absolute_difference_in_changes_between_members_as_percent_of_their_mean_size": 72.3}}}, {"quantity": "the barrier, as the rise from the reactants to the highest of them, the top and the products, in eV", "methods_and_checks": ["Plane-wave PAW DFT. rev-vdW-DF2 made the structures and vibrations, from starts that learned potentials proposed, and r²SCAN+rVV10, optB88-vdW and RPBE are single points on those structures. optB88-vdW is close kin to rev-vdW-DF2, so their agreement shows little, and RPBE has no dispersion, so it binds large fragments too weakly. A star marks what is adsorbed. Each fragment is alone in its cell on a clean face, where a film that grows is crowded and rough. Energies are electronic, with no zero-point energy unless they say so. Against 15 barriers of small molecules on Ru, Rh, Ir and NiAl, derived from measurements (three are those of functionals that match molecular beams, one of them RPBE), the mean absolute error was 0.41 eV (46% of the mean size) in rev-vdW-DF2, 0.50 (55%) in r²SCAN+rVV10, 0.35 (39%) in optB88-vdW and 0.16 (18%) in RPBE. On average rev-vdW-DF2 put the 7 from the gas 0.56 eV (77%) too low, the 5 splittings on the surface 0.29 eV (31%) too low and the 3 recombinations 0.28 eV (22%) too high. In rev-vdW-DF2, 29 differences between them of over 0.2 eV (0.87 on average) were 58% off, and 86% had the right sign. So rev-vdW-DF2 missed our pass mark (0.2 eV and 25%, with differences under 50% off and 85% right in sign). RPBE met it. Trends between faces are barely tested. No measured case had a halogen, a precursor or a large ligand, or was on Mo or a silicide. In all 26 whole reactions that were checked against tabulated enthalpies (of metal halides, carbonyls and RuO₄), all four methods put the way from the gaseous precursor to the film too far uphill, by a mean 1.6 to 1.9 eV a molecule (47% to 57% of the mean size). Their spread doesn't show this error, and how it's shared among the steps is unknown."], "members": [{"member": "MnP-type RhSi(011)", "rev-vdW-DF2": 0.35, "r²SCAN+rVV10": 0.43, "optB88-vdW": 0.31, "RPBE": 0.28}, {"member": "Rh(100)", "note": "The Rh–Cl distance is already 2.85 Å in the minimum before this saddle, which is past what counts as a bond.", "rev-vdW-DF2": 0.15, "r²SCAN+rVV10": 0.09, "optB88-vdW": 0.19, "RPBE": 0.31}, {"member": "Rh(111)", "rev-vdW-DF2": 0.44, "r²SCAN+rVV10": 0.44, "optB88-vdW": 0.45, "RPBE": 0.47}, {"member": "Rh(211)", "rev-vdW-DF2": 0.21, "r²SCAN+rVV10": 0.26, "optB88-vdW": 0.15, "RPBE": 0.08}, {"member": "RhAl(110)", "rev-vdW-DF2": 0.57, "r²SCAN+rVV10": 0.63, "optB88-vdW": 0.57, "RPBE": 0.58}], "agreement": {"margin": 0.05, "all methods but RPBE": {"on_each_member's_sign": {"agree": 5, "disagree": 0}, "on_each_pair's_order": {"agree": 8, "disagree": 0, "too_close_to_tell": 2}}, "all methods": {"on_each_member's_sign": {"agree": 5, "disagree": 0}, "on_each_pair's_order": {"agree": 7, "disagree": 1, "too_close_to_tell": 2}}, "r²SCAN+rVV10 against rev-vdW-DF2": {"on_each_member's_sign": {"agree": 5, "disagree": 0}, "on_each_pair's_order": {"agree": 9, "disagree": 0, "too_close_to_tell": 1}, "mean_difference": 0.026, "mean_absolute_difference_as_percent_of_the_mean_size": 14.5, "mean_absolute_difference_in_changes_between_members_as_percent_of_their_mean_size": 31.8}, "optB88-vdW against rev-vdW-DF2": {"on_each_member's_sign": {"agree": 5, "disagree": 0}, "on_each_pair's_order": {"agree": 9, "disagree": 0, "too_close_to_tell": 1}, "mean_difference": -0.01, "mean_absolute_difference_as_percent_of_the_mean_size": 8.7, "mean_absolute_difference_in_changes_between_members_as_percent_of_their_mean_size": 23.4}, "RPBE against rev-vdW-DF2": {"on_each_member's_sign": {"agree": 5, "disagree": 0}, "on_each_pair's_order": {"agree": 8, "disagree": 1, "too_close_to_tell": 1}, "mean_difference": 0.0, "mean_absolute_difference_as_percent_of_the_mean_size": 23.3, "mean_absolute_difference_in_changes_between_members_as_percent_of_their_mean_size": 63.6}}}]}